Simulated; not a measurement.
{"formula": "La2Sc2CSb2", "space_group": "I4/mmm", "property": "plasma frequency and Fermi velocity", "method": {"name": "r²SCAN", "program": "The DFT code and BoltzTraP2 26.3.1", "known_error": "In our tests on 28 metals, its plasma frequencies missed the measured ones by 13% in the median and were mostly too high, most of all in the magnets Fe and FeSn, at 1.7 and 2.6 times the measured."}, "notes": ["BoltzTraP2 interpolated the bands from 278 irreducible k-points. The sums over the Fermi surface are at 300 K, without spin–orbit coupling. The plasma frequency is Drude's, unscreened. All electrons are taken to have one mean free path λ, which isn't calculated. Correlations that make electrons heavier are left out.", "These are the figures of the magnetic order that is given, and can change much with that order."], "caution": "The crystal's structure or ground state is in some doubt; see the notes after the results.", "values": {"plasma_frequency_eV": 2.56, "rms_fermi_velocity_1e5_m_per_s": 3.12, "resistivity_times_mean_free_path_1e-16_ohm_m2": 26.6, "lowest_plasma_frequency_eV": 2.22, "highest_plasma_frequency_eV": 2.71, "resistivity_times_mean_free_path_along_best_axis_1e-16_ohm_m2": 25.2, "resistivity_times_mean_free_path_along_worst_axis_1e-16_ohm_m2": 29.8, "spin_polarisation_of_current_percent": 10}, "structure": {"cell": {"a": 4.594, "c": 16.526}, "sites": [["La", "4e", 0, 0, 0.1628], ["Sc", "4c", 0, 0.5, 0], ["C", "2a", 0, 0, 0], ["Sb", "4e", 0, 0, 0.3718]], "relaxed_in": "r²SCAN", "starting_structure": "a calculated one from the Alexandria database"}, "ground_state": {"method": "r²SCAN", "program": "dft", "energy_above_hull_meV_per_atom": 0, "magnetic_order": "ferromagnetic", "kind_of_order_is_decided_in_this_method": false}, "notes_on_the_results": {"notes": ["The plasma frequency is 2.71 eV in the ab plane and 2.22 along c, with a root mean square of 2.56.", "The resistivity times λ is 25.2 × 10⁻¹⁶ Ω m² in the ab plane and 29.8 along c, with a harmonic mean of 26.6.", "The mean plasma frequency is 1.90 eV for the majority spin and 1.71 eV for the minority spin, which add in squares. In these sums the two spins have 0.34 and 0.30 states per eV and atom, with root-mean-square velocities of 3.19 and 3.04 × 10⁵ m/s. With one relaxation time, the current's spin polarisation is 10%, in favour of the majority spin.", "The remaining notes are on the crystal's structure and ground state.", "The magnetic order is undecided, since a rougher run with opposed spins, which are slight within the atomic spheres, ended near or below parallel spins and wasn't followed up. DFT often gives a metal weak moments that the real one lacks, so this one's may not be real."]}, "run_times": {"this_property": ["r²SCAN single point with band energies, 5 runs (7 atoms, 512 k-points, spin-polarised): from 20 s (bands at 278 k-points) to 37 s (bands at 320 k-points) on 16 vCPUs (AMD EPYC), summing to 2.3 min.", "BoltzTraP2, band interpolation and Boltzmann transport, 3 runs (7 atoms, 13 bands): from 4 s (48 irreducible k-points) to 6 s (278 irreducible k-points) on 4 vCPUs (AMD EPYC), summing to 15 s.", "Together these used 37 vCPU-minutes."]}}